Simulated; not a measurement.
{"formula": "Ba2Pd4InGa3", "space_group": "P-4m2", "property": "electric field gradients and quadrupole couplings", "method": {"name": "r²SCAN", "program": "our DFT code", "known_error": "In our tests on 74 crystals, 83 quadrupole couplings of various elements lay typically 10% from the measured ones, and within 25% four times in five, though small ones can be far off."}, "notes": ["The gradients are for atoms at rest. Vzz is the tensor's principal value of largest size. A coupling is the size of eQVzz/h, for the isotope's tabulated quadrupole moment Q (Stone, IAEA, INDC(NDS)-0833, 2021). A site's number counts its element's sites in the structure's order.", "Spin–orbit coupling is left out, which can move the gradients at and beside In. In our tests it moved some heavy elements' by next to nothing, and Bi's in Bi₂Se₃ by over half."], "caution": "Some of these results are doubtful; see the notes after them.", "values": {"sites": {"Ba": {"Vzz_1e21_V_per_m2": 0.38, "asymmetry": 0.83, "isotope": "137Ba", "quadrupole_coupling_size_MHz": 2.17, "highest_NQR_line_MHz": 1.2}, "Pd1": {"Vzz_1e21_V_per_m2": 8.92, "asymmetry": 0.0, "isotope": "105Pd", "quadrupole_coupling_size_MHz": 142, "highest_NQR_line_MHz": 42.7}, "Pd2": {"Vzz_1e21_V_per_m2": 8.95, "asymmetry": 0.0, "isotope": "105Pd", "quadrupole_coupling_size_MHz": 143, "highest_NQR_line_MHz": 42.9}, "Pd3": {"Vzz_1e21_V_per_m2": -5.31, "asymmetry": 0.12, "isotope": "105Pd", "quadrupole_coupling_size_MHz": 84.7, "highest_NQR_line_MHz": 25.3}, "In": {"Vzz_1e21_V_per_m2": -1.99, "asymmetry": 0.0, "isotope": "115In", "quadrupole_coupling_size_MHz": 37.2, "highest_NQR_line_MHz": 6.2}, "Ga1": {"Vzz_1e21_V_per_m2": -1.54, "asymmetry": 0.0, "Vzz_axis": "along c", "isotope": "69Ga", "quadrupole_coupling_size_MHz": 6.38, "highest_NQR_line_MHz": 3.19}, "Ga2": {"Vzz_1e21_V_per_m2": -2.8, "asymmetry": 0.04, "Vzz_axis": "along c (towards a neighbouring Pd)", "isotope": "69Ga", "quadrupole_coupling_size_MHz": 11.6, "highest_NQR_line_MHz": 5.8}}}, "structure": {"cell": {"a": 4.552, "c": 10.64}, "sites": [["Ba", "2g", 0, 0.5, 0.2402], ["Pd", "1a", 0, 0, 0], ["Pd", "1b", 0.5, 0.5, 0], ["Pd", "2g", 0, 0.5, 0.6389], ["In", "1c", 0.5, 0.5, 0.5], ["Ga", "1d", 0, 0, 0.5], ["Ga", "2g", 0, 0.5, 0.8892]], "relaxed_in": "r²SCAN", "starting_structure": "a calculated one from the Alexandria database"}, "ground_state": {"method": "r²SCAN", "program": "our DFT code", "energy_above_hull_meV_per_atom": 55, "magnetic_order": "none"}, "notes_on_the_results": {"notes": ["At Ga1, a coarser mesh of k-points changes the gradient by 16%.", "At Ga2, a coarser mesh of k-points changes the gradient by 5%.", "By Löwdin's projections, Ga1's p orbital along the axis of Vzz holds 0.68 electrons, and the two across it 0.65 each on average; Ga2's p orbital along the axis of Vzz holds 0.77 electrons, and the two across it 0.67 each on average. These counts move charge from anions to cations, so they compare only between sites with like neighbours, and to about 0.03 electron. In our tests an imbalance of under 0.2 electron followed the gradient poorly.", "The gradient at Pd1, Pd2 and Pd3 is what is left of large parts that cancel. In our repeats of gradients over 0.3 × 10²¹ V/m² that passed our other checks, our DFT code's and VASP's sizes differed by over a quarter at 3 of 36 sites of Pd and 12 of 55 of Pt.", "At Ba, Pd1, Pd2, Pd3 and In, a coarser mesh of k-points may change the gradient by up to a quarter, or by 0.04 × 10²¹ V/m² where it is small.", "Where the asymmetry is near 1, Vzz's sign and axis say little."]}, "run_times": {"this_property": ["Our DFT code, r²SCAN single point with electric field gradients (10 atoms, 1,800 k-points): 30 s on 16 vCPUs (AMD EPYC).", "Our DFT code, r²SCAN single point with electric field gradients (10 atoms, 800 k-points): 44 s on 4 vCPUs (AMD EPYC).", "Our DFT code, r²SCAN single point (10 atoms, 384 k-points): 40 s on 4 vCPUs (AMD EPYC).", "Together these used 14 vCPU-minutes."]}}